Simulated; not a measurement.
{"formula": "Ba4PtSn", "space_group": "C2/c", "property": "plasma frequency and Fermi velocity", "method": {"name": "r²SCAN", "program": "The DFT code and BoltzTraP2 26.3.1", "known_error": "In our tests on 28 metals, its plasma frequencies missed the measured ones by 13% in the median and were mostly too high, most of all in the magnets Fe and FeSn, at 1.7 and 2.6 times the measured."}, "notes": ["BoltzTraP2 interpolated the bands from 2348 irreducible k-points. The sums over the Fermi surface are at 300 K, without spin–orbit coupling. The plasma frequency is Drude's, unscreened. All electrons are taken to have one mean free path λ, which isn't calculated. Correlations that make electrons heavier are left out.", "These are the figures of the magnetic order that is given, and can change much with that order."], "caution": "The crystal's structure or ground state is in some doubt; see the notes after the results.", "values": {"plasma_frequency_eV": 1.44, "rms_fermi_velocity_1e5_m_per_s": 2.17, "resistivity_times_mean_free_path_1e-16_ohm_m2": 58.3, "lowest_plasma_frequency_eV": 1.18, "highest_plasma_frequency_eV": 1.74, "resistivity_times_mean_free_path_along_best_axis_1e-16_ohm_m2": 45.6, "resistivity_times_mean_free_path_along_worst_axis_1e-16_ohm_m2": 80.2, "spin_polarisation_of_current_percent": -17}, "structure": {"cell": {"a": 10.513, "b": 15.455, "c": 7.751, "beta": 124.56}, "sites": [["Ba", "8f", 0.116, 0.1781, 0.088], ["Ba", "8f", 0.2203, 0.4469, 0.2868], ["Pt", "4e", 0, 0.0021, 0.25], ["Sn", "4e", 0, 0.6343, 0.25]], "relaxed_in": "r²SCAN", "starting_structure": "a calculated one from the Alexandria database"}, "ground_state": {"method": "r²SCAN", "program": "dft", "energy_above_hull_meV_per_atom": 103, "magnetic_order": "ferromagnetic", "kind_of_order_is_decided_in_this_method": false}, "notes_on_the_results": {"notes": ["The plasma frequency is 1.74 eV at 2° from c, 1.33 at 2° from the normal to the bc plane and 1.18 along b, with a root mean square of 1.44.", "The resistivity times λ is 45.6 × 10⁻¹⁶ Ω m² at 7° from c, 58.6 at 7° from the normal to the bc plane and 80.2 along b, with a harmonic mean of 58.3.", "The mean plasma frequency is 0.92 eV for the majority spin and 1.10 eV for the minority spin, which add in squares. In these sums the two spins have 0.29 and 0.43 states per eV and atom, with root-mean-square velocities of 2.20 and 2.15 × 10⁵ m/s. With one relaxation time, the current's spin polarisation is 17%, in favour of the minority spin.", "The remaining notes are on the crystal's structure and ground state.", "The magnetic order is undecided, since no order with opposed spins was tried. DFT often gives a metal weak moments that the real one lacks, so this one's may not be real."]}, "run_times": {"this_property": ["r²SCAN single point with band energies, 13 runs (12 atoms, 192 k-points, spin-polarised): from 73 s (bands at 587 k-points) to 3.2 min (bands at 48 k-points) on 16 vCPUs, summing to 23 min.", "BoltzTraP2, band interpolation and Boltzmann transport, 5 runs (12 atoms, 13 bands): from 3 s (48 irreducible k-points) to 28 s (2,348 irreducible k-points) on 4 vCPUs (AMD EPYC), summing to 44 s.", "Together these used 6.2 vCPU-hours."]}}